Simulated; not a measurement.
{"formula": "YbCo2", "space_group": "Fd-3m", "property": "phonon-limited electrical resistivity", "method": {"name": "Harmonic phonons and their coupling to each spin's electrons by linear response in PBEsol, without spin–orbit coupling, and then the Boltzmann equation with the spins held in the ground state's order, whose result our own script scales to the converged plasma energies", "program": "dft", "known_error": "It leaves out magnons and disorder of the spins, and in our tests it gave 0.24 to 0.79 times the measured resistivities of seven magnets that are ordered at 300 K, and Fe's current a polarisation of 21%, against 77% measured in a film (arXiv:2412.20531), but no crystal in those tests has f electrons among its bands."}, "notes": ["The mesh of phonons stands for a supercell 12 Å wide.", "The current is shared between the spins by Ziman's formula, as if only phonons scattered, and no collision flipped a spin.", "Magnons and disorder of the spins are left out. They add to the resistivity and mix the two spins' currents, the more so the nearer the ordering temperature is, which isn't calculated here. PBEsol treats the f electrons of Yb as ordinary band electrons, which is wrong where they are nearly localised. Spin–orbit coupling, which mixes the spins, is left out too, and may matter with Yb.", "A magnet's phonons are interpolated plainly, with no correction from the mesh for the Fermi surface, which can put λ a fifth or more off.", "These numbers are for spins that are held in order, which can itself make directions differ. If the real crystal orders only below 300 K, or not at all, then at 300 K its current isn't polarised, and any disordered moments may scatter more than the phonons do.", "It's in PBEsol since we don't run r²SCAN's linear response on magnets.", "The remaining notes are on the crystal's structure and ground state.", "r²SCAN binds trivalent Yb too weakly, by about 0.6 eV for each Yb atom beyond its usual error, and divalent YbCl₂ by 0.4, in our tests against measurement. It also puts Yb's filled 4f levels too high, which narrows the gap of a compound of divalent Yb or closes it.", "r²SCAN can give a metal moments that are too large, or that the real one lacks, and can choose the wrong order."], "caution": "Some of these results are doubtful; see the notes after them.", "structure": {"origin_choice": 2, "cell": {"a": 7.106}, "sites": [["Yb", "8a", 0.125, 0.125, 0.125], ["Co", "16d", 0.5, 0.5, 0.5]], "relaxed_in": "r²SCAN", "starting_structure": "a measured one from the Crystallography Open Database"}, "values": {"resistivity_300K_microohm_cm": 17, "current_weighted_mean_free_path_300K_nm": 18, "currents_spin_polarisation_towards_the_majority_percent": 87, "carriers_by_spin": {"majority": {"plasma_energy_eV": 2.7, "states_at_fermi_level_per_eV_per_atom": 0.16, "electron_phonon_coupling_lambda": 0.11, "transport_electron_phonon_coupling": 0.12}, "minority": {"plasma_energy_eV": 1.8, "states_at_fermi_level_per_eV_per_atom": 2.33, "electron_phonon_coupling_lambda": 0.75, "transport_electron_phonon_coupling": 0.72}}}, "ground_state": {"method": "r²SCAN", "program": "dft", "energy_above_hull_meV_per_atom": 0, "magnetic_order": "ferromagnetic"}, "notes_on_the_results": {"notes": ["The values aren't for the structure given, but for the one to which it relaxes again in PBEsol, where its volume is 4.3% smaller. The moments within its atoms' spheres are 17% below the ground state's, and its net moment is 2.69 μB per formula unit, against the ground state's 2.96.", "Any mean free path isn't scaled to the converged plasma energies, and its convergence wasn't checked. With an eighth of the points on the mesh for the Fermi surface, the resistivity differs by 1%. For any spin that carries much of the current, the full mesh's density of states is within 3% of the converged one. The phonons' own mesh wasn't refined. At q = (0.5, 0.5, 0.5) in the reciprocal axes of the cell that is given, where a distortion would double the primitive cell, the phonons are merely interpolated, so an instability there could be missed.", "The remaining notes are on the crystal's structure and ground state.", "Spin–orbit coupling takes the ground state's density of states at the Fermi level from 1.10 to 1.49 per eV per atom. So large a change may come from a sharp peak, and is then unreliable."]}, "run_times": {"this_property": ["PBEsol single point, 2 runs (6 atoms, spin-polarised): 4 s (5×5×5 k-mesh) and 11 s (1,024 k-points) on 4 vCPUs (AMD EPYC).", "PBEsol relaxation (6 atoms, 432 k-points, spin-polarised, 6 steps): 10 s on 4 vCPUs (AMD EPYC).", "PBEsol DFPT electron–phonon coupling with its ground state and Boltzmann resistivity (6 atoms, 432 k-points, 16-point q-mesh, 8,192-point fine k- and q-mesh, spin-polarised): 17 min on 60 vCPUs (Intel Xeon).", "Together these used 17 vCPU-hours."]}}